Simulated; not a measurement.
{"formula": "FeNbO4", "space_group": "Pnc2", "property": "magnetocrystalline anisotropy and orbital moments", "method": {"name": "r²SCAN with spin–orbit coupling, in the projected form, by second variation, without the spins' canting", "program": "dft", "known_error": "On insulators with first-row d³ or high-spin d⁵ ions in our tests, it missed the measured anisotropy by up to 0.35 meV per magnetic atom. On eight of those in the DFT code, second variation missed by up to 0.13 meV, which was half of that crystal's measured value, and gave the wrong sign for one with a tiny anisotropy. r²SCAN has no unique form for spins that can tilt. On 60 random magnets with small cells, in the DFT code but with older PAW data and coarser k-meshes, the spin–orbit part in its multicollinear form, which we trust less, differed from the projected form's by a median of 21%, and had the other sign for 6."}, "notes": ["In the calculated order, spins are opposed in all of the Fe–Fe pairs at 3.66 Å and in none at 4.69 Å. The real crystal's pattern can be another.", "The anisotropy is for 0 K, and includes the dipolar energy. We haven't tested the orbital moments against measurements.", "An element's sites are numbered as they come in the structure.", "The remaining notes are on the crystal's structure and ground state.", "In our tests on oxides, the gap in r²SCAN with a U missed measured ones by 0.5 eV on average, and was about as often too wide as too narrow.", "r²SCAN+U can choose the wrong magnetic order, or give one to a crystal that really has none."], "caution": "The crystal's structure or ground state is in some doubt; see the notes after the results.", "values": {"anisotropy_constant_MJ_per_m3": 0.17, "anisotropy_energy_meV_per_magnetic_atom": 0.07, "easy_axis": "a", "hard_axis": "c", "direction_is_clear_of_the_known_error": false, "orbital_moments_μB": {"spins along a": {"Fe": 0.015}, "spins along b": {"Fe": 0.014}}}, "structure": {"cell": {"a": 4.978, "b": 4.686, "c": 5.634}, "sites": [["Fe", "2a", 0, 0, 0], ["Nb", "2b", 0.5, 0, 0.3589], ["O", "4c", 0.1803, 0.2245, 0.2795], ["O", "4c", 0.332, 0.7293, 0.5554]], "relaxed_in": "r²SCAN+U (U = 2.5 eV on Fe)", "starting_structure": "a calculated one from the Alexandria database"}, "ground_state": {"method": "r²SCAN+U", "program": "dft", "energy_above_hull_meV_per_atom": 12, "magnetic_order": "antiferromagnetic"}, "notes_on_the_results": {"notes": ["Spin–orbit coupling is added to the collinear state by second variation. In r²SCAN the spin moments within atomic spheres are Fe ±3.89, O2 ±0.08 μB. This calculation leaves out the U, so its moments and gap differ from the ground state's. Without spin–orbit coupling, and on a rough k-mesh, the gap is about 1.9 eV.", "The easiest direction comes out as a. Spins along b cost 0.070 meV per magnetic atom more, and along c, the hardest, 0.133. The barrier between the first two is K = 0.171 MJ/m³, to within about 0.010 from the k-points and their smearing. In our tests on insulators semilocal functionals have missed by as much as this K, so which direction is easiest is in some doubt.", "In meV per magnetic atom, the energy along b less that along a is made of +0.0386 from spin–orbit coupling in second variation and +0.0317 from the dipolar fields between the atoms (without a sample's shape). Half the change in each element's spin–orbit energy is Fe +0.0299, Nb +0.0059, O +0.0033. That splits what two elements cause together equally between them, and would add up to the first part if second order were exact.", "Orbital moments are means over a site's atoms, projected on orthogonalised (Löwdin) atomic orbitals, in second variation, and positive where parallel to the atom's spin.", "The dipolar part is summed over the spin density of the run without spin–orbit coupling. It leaves out each atom's field on itself, taking an atom to be all the points that lie nearest to it. With touching spheres as the atoms, it would be +0.0288 meV per magnetic atom, in place of +0.0317.", "In its projected form, r²SCAN sees the spin density only along the direction that is being tested, so a tilt of the spins away from that direction has no exchange field. Symmetry lets the spins cant when they lie along some of these directions. The projected form leaves out the energy of that canting, which can exceed the whole anisotropy, and reverse its sign. Second variation in the multicollinear form, which includes canting but can also give an ion a false anisotropy, above all one of spin ½, would make the whole energy along b less that along a +0.098 meV per magnetic atom, in place of +0.070.", "The finest k-mesh has 720 points, with a smearing of 0.05 eV. The directions are compared by their free energies at that smearing. The PAW data and the cutoff, of 594 eV, are the defaults of the DFT code.", "The remaining notes are on the crystal's structure and ground state.", "The crystal lies 12 meV per atom above another structure of this formula, a measured one (COD 2002235) in space group P2/c."]}, "run_times": {"this_property": ["r²SCAN single point (12 atoms, 90 k-points, spin-polarised): 19 s on 4 vCPUs (Intel Xeon).", "NumPy and SciPy, dipolar sum over the spin density: 7 s on 4 vCPUs (Intel Xeon).", "r²SCAN single point with force-theorem magnetic anisotropy, continued from the converged state, 2 runs (12 atoms, 90 k-points, 720-point k-mesh for the non-self-consistent bands, spin-polarised): 2.9 to 3.4 min each on 4 vCPUs (Intel Xeon).", "Together these used 27 vCPU-minutes."]}}